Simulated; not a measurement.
{"material": "amorphous SiO₂/largely crystalline HfO₂ with an oxide layer of 50% Mo and 50% Zr", "family": "dipole layers between amorphous silica and largely crystalline hafnia", "design": {"dopant": "Zr", "codopant": "Mo", "share": 50}, "added_cations_1e14_per_cm2": {"Mo": 3.63, "Zr": 3.63}, "method": "Learned potentials made this structure. NEP89 quenched the two films, and PET-MAD relaxed them, and then, with every mass set to 25 u, melted the middle of the stack at 5000 K, held it at 3200 K for 4.5 ps, cooled it to 1400 K in 9 ps and then to 100 K, and relaxed it. r²SCAN at 500 eV (PAW, Γ point, dipole correction) then relaxed it for up to 12 steps, towards 0.12 eV/Å. Atoms tagged 0 stayed where the potentials put them, and those tagged 2 moved as one body. The undoped stacks' and crystalline oxides' values were calculated beforehand in the DFT code, with the same PAW files. A threshold shift is the vacuum step of a blank, which is the same stack with a layer of HfO₂, less this stack's.", "check_against_measurements": "This method missed its check: for six elements, differences between mean shifts were 0.32 V off, where 0.25 was allowed and predicting no change gives 0.44. That supports a large change's direction, and not its size. The other quantities are unchecked. No measured shift was compared for Mo. No measured shift was compared for Zr.", "limits": "There is no silicon channel, gate metal or fixed charge, and the layer was put at the interface by hand. The potentials have no explicit long-range electrostatics. PET-MAD's energies favour large dipoles more than r²SCAN's do, so it probably exaggerates differences between layers. The slab's free faces can set its gap. The melt's height is fixed by an assumed volume for each oxide, which the added thickness mostly repeats.", "note": "This is one small glass. Its step scatters from glass to glass by 0.6 to 1.2 V, depending on the layer, so only the mean of many is a prediction. A state's shares are as the DFT code divides it among the atoms, and another division would give other shares.", "zero_of_the_shifts": "The blank only adds HfO₂ to HfO₂, which should shift nothing, yet its vacuum step lies 0.26 ± 0.05 V from that of the stack with no layer, for an unknown cause. So the zero of these shifts is unsure by about that much, and those from the blank were mostly more negative than the measured ones. This layer's mean shift is negative from the blank and positive from the stack with no layer, so the calculation doesn't show which way it moves a threshold.", "threshold_shift_of_all_cells_V": {"mean": -0.153, "standard_error": 0.071, "cells": 123, "mean_from_the_stack_with_no_layer": 0.115}, "r2SCAN": {"vacuum_step_hafnia_less_silica_eV": -1.751, "slab_gap_eV": 2.773, "highest_filled_state_shares": {"O": 0.92, "Si": 0.0, "Hf": 0.05, "Zr": 0.03, "Mo": 0.0}, "lowest_empty_state_shares": {"O": 0.38, "Si": 0.01, "Hf": 0.05, "Zr": 0.0, "Mo": 0.56}, "threshold_shift_V": 0.835, "largest_force_left_eV_per_angstrom": 0.057, "dopants": {"Mo": {"effective_coordination_number": 3.88, "oxygen_bond_angstrom": 1.771, "share_of_its_oxygens_on_Si": 0.19, "share_of_its_oxygens_on_Hf": 0.25}, "Zr": {"effective_coordination_number": 5.4, "oxygen_bond_angstrom": 2.078, "share_of_its_oxygens_on_Si": 0.22, "share_of_its_oxygens_on_Hf": 0.5}}, "Si_O_Si_bridges": 44, "oxygens_on_one_Si": 8, "O_O_bonds": 0}, "structure_from_the_learned_potentials": {"cell_angstrom": [10.5, 10.5, 31.0], "elements": "O O O O O O O O O O Si O O Si O Si O Si Si Si O O Si O Si Si O O O O O O O O O Si Si Si Si O O O O Si Si Si Si O O O O O O Si O Si Si Si O Si Si O O O Si O O O O O O O O O Hf O O Hf O O O O Hf Hf O Hf Hf O O O O O O O Hf Hf Hf O O O Hf O O O O Hf O O O O O Hf Hf O O O O Hf O O O Hf Hf O O Hf Hf O O O Hf O Hf O O Hf Hf O Hf O Hf O O O O O Zr Mo Zr O Mo O O O O O O O O O O O O Zr Mo Mo Zr O O O O O", "tags": "1111110101100110011011001100011111101000000011001010110101000101010000002122121222221111211211111221122111122212122222112121221122222111112122111111111111111111111111111111", "positions_angstrom": [[1.659, 4.824, 12.269], [3.289, 6.772, 12.857], [9.922, 9.577, 11.36], [1.378, 0.492, 10.345], [9.73, 4.637, 11.362], [0.488, 2.478, 11.791], [4.453, 9.65, 7.211], [2.903, 0.468, 15.941], [8.537, 1.467, 6.762], [9.005, 7.081, 11.259], [2.325, 6.188, 11.691], [7.376, 3.233, 5.45], [0.946, 4.693, 7.451], [3.509, 2.308, 12.955], [5.867, 0.076, 11.044], [6.876, 3.673, 9.373], [5.668, 2.308, 6.974], [5.446, 10.358, 12.604], [1.611, 2.052, 10.7], [7.638, 4.477, 6.49], [7.45, 4.843, 10.351], [6.968, 2.131, 9.876], [7.037, 1.801, 6.235], [3.736, 7.984, 9.27], [1.716, 1.191, 15.12], [10.465, 10.267, 9.983], [4.227, 7.091, 6.863], [0.634, 2.072, 7.043], [2.06, 8.692, 7.345], [10.469, 8.17, 13.442], [4.402, 3.636, 13.331], [3.326, 5.819, 10.43], [5.743, 7.089, 13.947], [6.632, 10.212, 13.691], [10.209, 3.966, 13.864], [10.15, 5.696, 7.475], [10.251, 8.019, 11.826], [1.544, 3.213, 7.781], [5.978, 0.838, 9.622], [6.539, 0.26, 5.858], [0.088, 8.867, 9.177], [5.784, 6.479, 8.84], [7.687, 3.846, 7.989], [4.573, 2.698, 8.1], [4.746, 7.48, 12.752], [4.591, 6.774, 9.943], [0.469, 8.68, 7.595], [9.09, 5.178, 6.35], [5.396, 7.115, 11.299], [5.279, 3.87, 9.015], [4.48, 9.071, 12.737], [10.352, 9.984, 6.819], [3.028, 2.332, 11.42], [0.656, 9.023, 14.667], [9.738, 0.863, 8.95], [0.279, 3.979, 12.343], [5.798, 6.813, 7.233], [8.886, 5.643, 10.464], [4.536, 1.378, 9.056], [9.944, 0.983, 7.349], [3.575, 8.362, 7.681], [1.904, 6.084, 17.417], [6.461, 5.6, 6.404], [0.808, 1.986, 16.237], [6.073, 9.755, 7.074], [8.175, 3.332, 15.912], [9.519, 5.755, 8.968], [6.605, 8.215, 6.922], [3.15, 3.108, 7.44], [6.627, 10.364, 8.49], [1.504, 2.949, 9.368], [10.481, 7.232, 7.078], [4.578, 1.343, 23.733], [9.564, 8.076, 21.56], [1.076, 8.064, 25.123], [1.073, 9.318, 23.54], [6.295, 2.63, 22.109], [6.324, 5.479, 24.022], [8.479, 6.01, 15.345], [1.078, 6.592, 23.735], [6.324, 4.105, 25.493], [8.072, 9.32, 23.54], [9.825, 5.481, 24.023], [4.577, 2.812, 25.124], [1.408, 9.666, 20.608], [1.005, 4.394, 21.187], [6.657, 0.094, 15.674], [10.192, 2.791, 21.354], [8.075, 6.595, 23.732], [0.893, 0.095, 14.244], [2.7, 5.38, 21.963], [1.078, 4.067, 23.543], [5.647, 4.869, 15.68], [7.452, 7.776, 20.117], [8.195, 6.51, 21.407], [1.121, 8.157, 21.655], [4.378, 2.654, 21.632], [2.827, 1.665, 25.55], [2.825, 4.106, 25.501], [4.722, 4.265, 20.502], [8.113, 2.891, 21.43], [9.821, 1.666, 25.55], [2.827, 6.916, 25.55], [6.288, 6.081, 22.003], [6.178, 2.985, 18.271], [6.107, 1.086, 18.811], [7.777, 4.632, 20.32], [6.325, 9.356, 25.498], [8.076, 1.348, 23.724], [4.576, 6.595, 23.731], [4.605, 9.199, 19.374], [9.823, 0.23, 24.023], [4.423, 9.775, 21.25], [6.324, 6.914, 25.549], [9.825, 6.916, 25.549], [4.581, 9.319, 23.538], [4.572, 4.067, 23.542], [2.825, 0.23, 24.023], [3.343, 7.989, 21.585], [1.078, 1.58, 19.024], [1.074, 1.343, 23.74], [4.388, 6.253, 21.301], [4.577, 8.064, 25.122], [9.866, 5.432, 21.932], [2.826, 9.357, 25.491], [8.075, 2.814, 25.119], [1.031, 1.118, 21.061], [2.965, 0.53, 21.983], [8.075, 4.072, 23.537], [6.33, 1.663, 25.547], [8.074, 8.065, 25.124], [9.824, 4.108, 25.494], [6.328, 0.227, 24.022], [6.325, 10.094, 21.771], [9.795, 0.299, 21.911], [6.176, 4.765, 19.045], [8.332, 9.784, 20.751], [7.196, 9.827, 18.876], [1.075, 2.816, 25.127], [7.77, 1.414, 20.167], [2.826, 5.478, 24.027], [9.82, 9.357, 25.495], [1.951, 8.737, 18.067], [4.971, 6.525, 19.444], [5.29, 0.074, 17.126], [8.201, 0.634, 16.675], [6.033, 8.127, 18.493], [1.212, 2.959, 17.867], [3.306, 9.154, 16.616], [4.706, 1.251, 20.212], [5.876, 3.603, 14.464], [1.132, 7.253, 11.321], [4.852, 7.823, 16.678], [5.966, 2.016, 15.225], [9.664, 9.864, 19.277], [2.291, 2.818, 21.271], [2.321, 2.254, 14.042], [10.175, 9.069, 15.935], [9.895, 7.316, 17.991], [7.211, 3.965, 13.482], [0.74, 4.181, 19.18], [2.107, 8.456, 15.195], [4.518, 1.081, 13.096], [6.522, 6.801, 15.746], [1.092, 7.176, 18.405], [9.346, 4.446, 15.439], [9.019, 9.467, 17.482], [7.291, 8.62, 16.491], [6.8, 6.179, 17.741], [0.048, 4.382, 16.722], [2.853, 3.231, 17.68], [1.218, 6.654, 20.195]]}, "structure_after_r2SCAN": {"cell_angstrom": [10.5, 10.5, 31.0], "elements": "O O O O O O O O O O Si O O Si O Si O Si Si Si O O Si O Si Si O O O O O O O O O Si Si Si Si O O O O Si Si Si Si O O O O O O Si O Si Si Si O Si Si O O O Si O O O O O O O O O Hf O O Hf O O O O Hf Hf O Hf Hf O O O O O O O Hf Hf Hf O O O Hf O O O O Hf O O O O O Hf Hf O O O O Hf O O O Hf Hf O O Hf Hf O O O Hf O Hf O O Hf Hf O Hf O Hf O O O O O Zr Mo Zr O Mo O O O O O O O O O O O O Zr Mo Mo Zr O O O O O", "tags": "1111110101100110011011001100011111101000000011001010110101000101010000002122121222221111211211111221122111122212122222112121221122222111112122111111111111111111111111111111", "positions_angstrom": [[1.647, 4.764, 12.18], [3.257, 6.665, 12.805], [9.934, 9.566, 11.356], [1.401, 0.462, 10.305], [9.724, 4.558, 11.291], [0.502, 2.412, 11.777], [4.453, 9.65, 7.211], [2.761, 0.526, 16.028], [8.537, 1.467, 6.762], [9.029, 7.042, 11.289], [2.299, 6.131, 11.615], [7.376, 3.233, 5.45], [0.946, 4.693, 7.451], [3.559, 2.255, 12.91], [5.833, 0.035, 11.004], [6.876, 3.673, 9.373], [5.668, 2.308, 6.974], [5.373, 10.245, 12.528], [1.63, 2.018, 10.676], [7.638, 4.477, 6.49], [7.439, 4.85, 10.344], [6.964, 2.131, 9.889], [7.037, 1.801, 6.235], [3.736, 7.984, 9.27], [1.703, 1.231, 15.044], [10.468, 10.262, 9.979], [4.227, 7.091, 6.863], [0.634, 2.072, 7.043], [2.06, 8.692, 7.345], [10.541, 8.164, 13.419], [4.572, 3.522, 13.166], [3.286, 5.78, 10.342], [5.712, 7.026, 13.853], [6.592, 10.033, 13.557], [10.221, 3.947, 13.809], [10.15, 5.696, 7.475], [10.277, 8.004, 11.81], [1.544, 3.213, 7.781], [5.978, 0.838, 9.622], [6.539, 0.26, 5.858], [0.088, 8.867, 9.177], [5.784, 6.479, 8.84], [7.687, 3.846, 7.989], [4.573, 2.698, 8.1], [4.69, 7.398, 12.683], [4.563, 6.736, 9.903], [0.469, 8.68, 7.595], [9.09, 5.178, 6.35], [5.373, 7.019, 11.261], [5.279, 3.87, 9.015], [4.387, 8.976, 12.619], [10.352, 9.984, 6.819], [3.049, 2.298, 11.387], [0.738, 9.067, 14.603], [9.738, 0.863, 8.95], [0.274, 3.925, 12.283], [5.798, 6.813, 7.233], [8.885, 5.625, 10.459], [4.536, 1.378, 9.056], [9.944, 0.983, 7.349], [3.575, 8.362, 7.681], [1.731, 6.016, 17.223], [6.461, 5.6, 6.404], [0.672, 2.047, 16.037], [6.073, 9.755, 7.074], [8.029, 3.319, 15.761], [9.519, 5.755, 8.968], [6.605, 8.215, 6.922], [3.15, 3.108, 7.44], [6.627, 10.364, 8.49], [1.504, 2.949, 9.368], [10.481, 7.232, 7.078], [4.294, 1.214, 23.545], [9.327, 7.934, 21.411], [0.792, 7.935, 24.935], [0.789, 9.189, 23.352], [6.017, 2.48, 21.953], [6.041, 5.35, 23.834], [8.456, 5.998, 15.236], [0.794, 6.464, 23.547], [6.04, 3.976, 25.305], [7.788, 9.191, 23.352], [9.541, 5.352, 23.835], [4.294, 2.683, 24.936], [1.148, 9.493, 20.461], [0.74, 4.239, 21.024], [6.647, -0.0, 15.504], [9.913, 2.645, 21.151], [7.791, 6.466, 23.545], [0.976, 0.12, 14.105], [2.422, 5.262, 21.774], [0.795, 3.938, 23.355], [5.663, 4.78, 15.523], [7.241, 7.676, 19.991], [7.934, 6.366, 21.243], [0.861, 7.983, 21.492], [4.108, 2.533, 21.427], [2.543, 1.536, 25.362], [2.541, 3.977, 25.313], [4.465, 4.142, 20.296], [7.835, 2.774, 21.266], [9.537, 1.537, 25.362], [2.543, 6.787, 25.363], [6.025, 5.933, 21.822], [5.971, 2.854, 18.094], [5.909, 0.961, 18.648], [7.489, 4.498, 20.148], [6.041, 9.227, 25.31], [7.792, 1.219, 23.536], [4.292, 6.466, 23.543], [4.379, 9.182, 19.042], [9.539, 0.101, 23.836], [4.13, 9.66, 20.985], [6.04, 6.785, 25.362], [9.541, 6.787, 25.361], [4.298, 9.19, 23.35], [4.289, 3.938, 23.354], [2.541, 0.101, 23.835], [3.139, 7.862, 21.331], [0.906, 1.471, 18.823], [0.791, 1.214, 23.552], [4.133, 6.11, 21.115], [4.293, 7.935, 24.934], [9.597, 5.291, 21.747], [2.542, 9.228, 25.304], [7.792, 2.685, 24.931], [0.739, 0.96, 20.832], [2.697, 0.379, 21.782], [7.792, 3.943, 23.349], [6.046, 1.534, 25.359], [7.791, 7.936, 24.936], [9.54, 3.979, 25.306], [6.044, 0.098, 23.834], [6.025, 9.934, 21.538], [9.518, 0.172, 21.755], [5.929, 4.64, 18.841], [8.088, 9.655, 20.598], [7.028, 9.705, 18.698], [0.792, 2.687, 24.939], [7.494, 1.297, 20.02], [2.542, 5.349, 23.839], [9.536, 9.228, 25.307], [1.845, 8.655, 17.973], [4.778, 6.446, 19.294], [5.212, 0.017, 16.875], [8.142, 0.58, 16.549], [5.892, 8.005, 18.35], [1.064, 2.894, 17.722], [3.311, 9.218, 16.644], [4.454, 1.153, 20.006], [6.04, 3.556, 14.295], [1.133, 7.226, 11.266], [4.804, 7.78, 16.543], [6.085, 1.909, 14.924], [9.473, 9.905, 19.188], [2.014, 2.66, 21.115], [2.407, 2.307, 14.037], [10.242, 9.181, 15.862], [9.741, 7.336, 17.808], [7.349, 4.025, 13.312], [0.522, 4.074, 19.039], [2.175, 8.512, 15.157], [4.428, 0.929, 13.081], [6.478, 6.745, 15.629], [0.944, 7.123, 18.218], [9.254, 4.409, 15.321], [8.965, 9.43, 17.346], [7.277, 8.55, 16.316], [6.654, 6.088, 17.626], [-0.135, 4.344, 16.671], [2.708, 3.184, 17.611], [0.991, 6.547, 19.992]]}, "run_times": ["melt and quench of 2 cells with the learned potential PET-MAD, 64 runs (172 atoms): 2,144 to 6,633 s each on 4 vCPUs (AMD EPYC, Intel Xeon).", "r²SCAN relaxation, 127 runs (172 atoms): 118 to 975 s each on 16 vCPUs (AMD EPYC, Intel Xeon).", "HSE06 single point, 4 runs (172 atoms): 532 to 841 s each on 16 vCPUs (AMD EPYC)."]}